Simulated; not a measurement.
{"formula": "Ti6AuC4", "space_group": "Cmcm", "property": "electric field gradients and quadrupole couplings", "method": {"name": "r²SCAN", "program": "dft", "known_error": "These runs use's own PAW data, which differ from the ground state's."}, "notes": ["The gradients are for atoms at rest. Vzz is the tensor's principal value of largest size. A coupling is the size of eQVzz/h, for the isotope's tabulated quadrupole moment Q (Stone, IAEA, INDC(NDS)-0833, 2021). A site's number counts its element's sites in the structure's order.", "Spin–orbit coupling is left out, which can move the gradients at and beside Au. In our tests it moved some heavy elements' by next to nothing, and Bi's in Bi₂Se₃ by over half."], "caution": "Some of these results are doubtful; see the notes after them.", "values": {"sites": {"Ti1": {"Vzz_1e21_V_per_m2": -2.08, "asymmetry": 0.56, "isotope": "49Ti", "quadrupole_coupling_size_MHz": 12.4, "highest_NQR_line_MHz": 2.58}, "Ti2": {"Vzz_1e21_V_per_m2": -4.73, "asymmetry": 0.21, "isotope": "49Ti", "quadrupole_coupling_size_MHz": 28.2, "highest_NQR_line_MHz": 6.03}, "Ti3": {"Vzz_1e21_V_per_m2": 2.52, "asymmetry": 0.06, "isotope": "49Ti", "quadrupole_coupling_size_MHz": 15.0, "highest_NQR_line_MHz": 3.22}, "Ti4": {"Vzz_1e21_V_per_m2": 1.33, "asymmetry": 0.23, "isotope": "49Ti", "quadrupole_coupling_size_MHz": 7.93, "highest_NQR_line_MHz": 1.69}, "Au": {"Vzz_1e21_V_per_m2": 24.9, "asymmetry": 0.62, "Vzz_axis": "along a", "isotope": "197Au", "quadrupole_coupling_size_MHz": 330, "highest_NQR_line_MHz": 175}, "C1": {"Vzz_1e21_V_per_m2": 0.36, "asymmetry": 0.81}, "C2": {"Vzz_1e21_V_per_m2": -0.87, "asymmetry": 0.36}}}, "structure": {"cell": {"a": 3.117, "b": 10.423, "c": 16.495}, "sites": [["Ti", "4a", 0, 0, 0], ["Ti", "4c", 0, 0.1395, 0.25], ["Ti", "8f", 0, 0.2752, 0.5762], ["Ti", "8f", 0, 0.4651, 0.1462], ["Au", "4c", 0, 0.8372, 0.25], ["C", "8f", 0, 0.0913, 0.1208], ["C", "8f", 0, 0.3611, 0.0394]], "relaxed_in": "r²SCAN", "starting_structure": "a calculated one from the Alexandria database"}, "ground_state": {"method": "r²SCAN", "program": "dft", "energy_above_hull_meV_per_atom": 22, "magnetic_order": "none"}, "notes_on_the_results": {"notes": ["By Löwdin's projections in the DFT code, Au's d orbitals hold 9.48 electrons, and dxy + dx²−y² − (dxz + dyz)/2 − dz² is −0.02, with z along the axis of Vzz. These counts move charge from anions to cations, so they compare only between sites with like neighbours, and to about 0.03 electron. A positive imbalance makes Vzz more positive, but uneven p orbitals, which aren't counted, often outweigh it.", "The gradient at Au is less sure than the known error says. Those of linear gold(I) were 11 to 38% too small, and those of square-planar gold(III) up to 1.9 mm/s off, most of all where the measured one is near zero.", "At Ti1, Ti2, Ti3, Ti4, C1 and C2, a coarser mesh of k-points may change the gradient by up to a quarter, or by 0.04 × 10²¹ V/m² where it is small.", "Where the asymmetry is near 1, Vzz's sign and axis say little."]}, "run_times": {"this_property": ["r²SCAN single point with electric field gradients (22 atoms, 720 k-points): 2.6 min on 4 vCPUs (Intel Xeon).", "r²SCAN single point with electric field gradients on a coarser k-mesh as a check (22 atoms, 441 k-points): 75 s on 4 vCPUs (Intel Xeon).", "r²SCAN single point (22 atoms, 441 k-points): 19 s on 16 vCPUs (AMD EPYC).", "Together these used 21 vCPU-minutes."]}}